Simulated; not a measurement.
{"formula": "Zn2Ni3O8", "space_group": "P6_3mc", "property": "orbital make-up of the electronic states", "method": {"name": "r²SCAN+U (U = 2.4 eV on Ni), with Löwdin's projections of the states", "program": "our DFT code", "known_error": "In our tests on eleven compounds of Cr to Ni, VASP's U, which acts on other orbitals than our DFT code's, gave the d states 1 to 9 points more of the valence edge, in one made the lowest empty state another band's, and moved the d states' centre up by up to 0.4 eV and the anion's p down by up to 0.6 in the five where those were compared, while another choice of orbitals often changes a share by 10 to 60% of itself."}, "notes": ["Our DFT code projects the states on free atoms' orbitals, made orthogonal by Löwdin's method, and our own script averages over energy, so counts and shares are approximate.", "A shell's centre is the mean energy of the middle 80% of its filled states, over all its element's atoms, and its marks are the means around their 10% and 90% points. Its count includes its share of the bonds, so a formally empty shell has one too.", "What a shell has below the lowest energy that is counted, as in the 2s bands of N, O and F, is left out, so its count can be short.", "In our tests against measurement (in arXiv:1505.05245 and arXiv:2007.11150), r²SCAN put the d states of Zn and Cd 1.6 to 3.2 eV too high.", "Energies are from the valence-band top, and states are counted down to −12 eV, or −17 for Zn 3d. A shell may have gaps between its marks, so its centre is a mean and needn't be a level. Weight in a distant band can pull a mark far out, and the centre too.", "The U lowers the filled states of the shell that it acts on and raises the empty ones, so these figures depend on its size.", "The shares of the highest filled and the lowest empty state are means over any states that are degenerate with them. Those within 0.3 eV can differ, since a flatter band nearby can outweigh that state.", "The rest of the states lies in shells that aren't named, such as most elements' outer s, or in no orbital, as between the atoms. Most metals' empty p shells aren't projected on, so their neighbours' counts and shares take in part of that weight.", "The remaining notes are on the crystal's structure and ground state.", "In a compound of low-spin Fe, Co or Ni without moments, the gap in r²SCAN+U can be too wide as well as too narrow."], "caution": "The crystal's structure or ground state is in some doubt; see the notes after the results.", "values": {"filled_shells": {"Zn 3d": {"electrons_per_atom": 9.9, "centre_eV": -4.79, "lower_mark_eV": -6.2, "upper_mark_eV": -2.6}, "Ni 3d": {"electrons_per_atom": 8.0, "centre_eV": -4.23, "lower_mark_eV": -6.5, "upper_mark_eV": -2.0}, "O 2p": {"electrons_per_atom": 5.0, "centre_eV": -3.58, "lower_mark_eV": -6.6, "upper_mark_eV": -0.6}}, "shares_within_0.3_eV_of_the_valence_band_top_percent": {"O 2p": 84, "Zn 3d": 8, "Ni 3d": 7, "the rest": 1}, "shares_within_0.3_eV_of_the_conduction_band_bottom_percent": {"Ni 3d": 52, "O 2p": 40, "Zn 3d": 1, "the rest": 7}, "shares_of_the_highest_filled_state_percent": {"O 2p": 80, "Zn 3d": 10, "Ni 3d": 9, "the rest": 1}, "shares_of_the_lowest_empty_state_percent": {"Ni 3d": 56, "O 2p": 33, "Zn 3d": 1, "the rest": 10}}, "structure": {"cell": {"a": 5.658, "c": 9.08}, "sites": [["Zn", "2b", "1/3", "2/3", 0], ["Zn", "2b", "1/3", "2/3", 0.384], ["Ni", "6c", 0.1647, 0.8353, 0.6728], ["O", "2a", 0, 0, 0.0706], ["O", "2b", "1/3", "2/3", 0.7782], ["O", "6c", 0.1554, 0.8446, 0.2786], ["O", "6c", 0.4813, 0.5187, 0.5554]], "relaxed_in": "r²SCAN+U (U = 2.4 eV on Ni)", "starting_structure": "a calculated one from the Alexandria database"}, "ground_state": {"method": "r²SCAN+U", "program": "our DFT code", "energy_above_hull_meV_per_atom": 104, "magnetic_order": "none"}, "notes_on_the_results": {"notes": ["The remaining notes are on the crystal's structure and ground state.", "Another structure of this formula, one from the Materials Project in space group C2/m, lies 22 meV per atom below the crystal."]}, "run_times": {"this_property": ["Our DFT code, r²SCAN+U single point with density of states (26 atoms, 144 k-points, 864-point k-mesh for the density of states): 60 s on 16 vCPUs (AMD EPYC)."]}}